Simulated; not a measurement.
{"formula": "DyNiAl4", "space_group": "Cmcm", "property": "electric field gradients and quadrupole couplings", "method": {"name": "r²SCAN", "program": "our DFT code", "known_error": "In our tests on 74 crystals, 83 quadrupole couplings of various elements lay typically 10% from the measured ones, and within 25% four times in five, though small ones can be far off."}, "notes": ["The gradients are for atoms at rest. Vzz is the tensor's principal value of largest size. A coupling is the size of eQVzz/h, for the isotope's tabulated quadrupole moment Q (Stone, IAEA, INDC(NDS)-0833, 2021). A site's number counts its element's sites in the structure's order.", "The gradient at Ni is less sure than the known error says. In our repeats of gradients over 0.3 × 10²¹ V/m² that passed our other checks, our DFT code's and VASP's sizes differed by over a quarter at 17 of 48 sites of Ni and 12 of 44 of Ir, against 4% of all others.", "In our tests on five metals of lanthanides with 4f in the core, each relaxed in both codes, our DFT code's and VASP's gradients at atoms other than the lanthanide and Pt differed by up to a quarter, and small ones and their asymmetries by more.", "Any hyperfine field from the 4f moments of Dy is left out.", "The remaining notes are on the crystal's structure and ground state.", "Dy is calculated as trivalent, with its 4f electrons held in the core, so their moment and levels are left out. Its PAW file is pslibrary's, regenerated with an added f projector that was set by agreement with VASP."], "caution": "Some of these results are doubtful; see the notes after them.", "values": {"sites": {"Dy": {"Vzz_1e21_V_per_m2": null}, "Ni": {"Vzz_1e21_V_per_m2": -1.91, "asymmetry": 0.95, "isotope": "61Ni", "quadrupole_coupling_size_MHz": 7.47, "highest_NQR_line_MHz": 4.26}, "Al1": {"Vzz_1e21_V_per_m2": 1.53, "asymmetry": 0.87, "Vzz_axis": "at 47° to its shortest bond (to Al)", "isotope": "27Al", "quadrupole_coupling_size_MHz": 5.43, "highest_NQR_line_MHz": 1.47}, "Al2": {"Vzz_1e21_V_per_m2": -3.57, "asymmetry": 0.08, "Vzz_axis": "along b (towards a neighbouring Ni)", "isotope": "27Al", "quadrupole_coupling_size_MHz": 12.6, "highest_NQR_line_MHz": 3.79}, "Al3": {"Vzz_1e21_V_per_m2": 2.13, "asymmetry": 0.73, "Vzz_axis": "along b", "isotope": "27Al", "quadrupole_coupling_size_MHz": 7.55, "highest_NQR_line_MHz": 2.09}}}, "structure": {"cell": {"a": 4.038, "b": 15.335, "c": 6.571}, "sites": [["Dy", "4c", 0, 0.3822, 0.25], ["Ni", "4c", 0, 0.7265, 0.25], ["Al", "4a", 0, 0, 0], ["Al", "4c", 0, 0.577, 0.25], ["Al", "8f", 0, 0.1894, 0.0532]], "relaxed_in": "r²SCAN", "starting_structure": "a calculated one from the Materials Project"}, "ground_state": {"method": "r²SCAN", "program": "our DFT code", "energy_above_hull_meV_per_atom": 0, "magnetic_order_without_4f_moments": "none"}, "notes_on_the_results": {"notes": ["In 10²¹ V/m², Vzz comes out as +10.4 (asymmetry 0.06) at Dy. That isn't given as a value, since the 4f electrons are frozen as a round shell, which leaves out their own gradient.", "By Löwdin's projections, Al1's p orbital along the axis of Vzz holds 0.65 electrons, and the two across it 0.76 each on average; Al2's p orbital along the axis of Vzz holds 0.84 electrons, and the two across it 0.66 each on average; Al3's p orbital along the axis of Vzz holds 0.71 electrons, and the two across it 0.81 each on average. These counts move charge from anions to cations, so they compare only between sites with like neighbours, and to about 0.03 electron. In our tests an imbalance of under 0.2 electron followed the gradient poorly.", "At Ni, a coarser mesh of k-points may change the gradient by up to a quarter, or by 0.04 × 10²¹ V/m² where it is small.", "Where the asymmetry is near 1, Vzz's sign and axis say little."]}, "run_times": {"this_property": ["Our DFT code, r²SCAN single point with electric field gradients, 2 runs (12 atoms): 7 s (480 k-points) and 14 s (1,080 k-points) on 16 vCPUs (AMD EPYC).", "Our DFT code, r²SCAN single point (12 atoms, 480 k-points): 8 s on 16 vCPUs (AMD EPYC).", "Together these used 7.7 vCPU-minutes."]}}